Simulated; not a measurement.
{"formula": "Ti5VMn4", "space_group": "P4/mmm", "property": "electric field gradients and quadrupole couplings", "method": {"name": "r²SCAN", "program": "dft", "known_error": "In our tests on 74 crystals, none a known magnet or with a U, 83 quadrupole couplings lay typically 10% from the measured ones, but small ones can be far off, and in four salts with nearly degenerate d orbitals Fe's Mössbauer splittings were mostly 1.6 to 3 times too large."}, "notes": ["The gradients are for atoms at rest. Vzz is the tensor's principal value of largest size. A coupling is the size of eQVzz/h, for the isotope's tabulated quadrupole moment Q (Stone, IAEA, INDC(NDS)-0833, 2021). A site's number counts its element's sites in the structure's order.", "The gradients are those of the magnetic state, whose order, uneven filling of the orbitals or slight distortion can give a site a gradient or an asymmetry that the structure's symmetry forbids. Where it makes a site's atoms differ, the largest is given. An NQR line leaves out the hyperfine field of that order, which would split it.", "The remaining notes are on the crystal's structure and ground state.", "r²SCAN can give a metal moments that are too large, or that the real one lacks, and can choose the wrong order."], "structure": {"cell": {"a": 3.112, "c": 15.252}, "sites": [["Ti", "1a", 0, 0, 0], ["Ti", "2g", 0, 0, 0.1951], ["Ti", "2g", 0, 0, 0.3948], ["V", "1d", 0.5, 0.5, 0.5], ["Mn", "2h", 0.5, 0.5, 0.0988], ["Mn", "2h", 0.5, 0.5, 0.2944]], "relaxed_in": "r²SCAN", "starting_structure": "a calculated one from the Alexandria database"}, "values": {"sites": {"Ti1": {"Vzz_1e21_V_per_m2": -0.24, "asymmetry": 0.0, "isotope": "49Ti", "quadrupole_coupling_size_MHz": 1.43, "highest_NQR_line_MHz": 0.307}, "Ti2": {"Vzz_1e21_V_per_m2": 0.71, "asymmetry": 0.0, "isotope": "49Ti", "quadrupole_coupling_size_MHz": 4.24, "highest_NQR_line_MHz": 0.909}, "Ti3": {"Vzz_1e21_V_per_m2": -0.81, "asymmetry": 0.0, "isotope": "49Ti", "quadrupole_coupling_size_MHz": 4.84, "highest_NQR_line_MHz": 1.04}, "V": {"Vzz_1e21_V_per_m2": 2.3, "asymmetry": 0.0, "Vzz_axis": "along c", "isotope": "51V", "quadrupole_coupling_size_MHz": 2.9, "highest_NQR_line_MHz": 0.621}, "Mn1": {"Vzz_1e21_V_per_m2": -0.46, "asymmetry": 0.0, "isotope": "55Mn", "quadrupole_coupling_size_MHz": 3.67, "highest_NQR_line_MHz": 1.1}, "Mn2": {"Vzz_1e21_V_per_m2": -1.15, "asymmetry": 0.0, "isotope": "55Mn", "quadrupole_coupling_size_MHz": 9.2, "highest_NQR_line_MHz": 2.76}}}, "ground_state": {"method": "r²SCAN", "program": "dft", "energy_above_hull_meV_per_atom": 48, "magnetic_order": "ferrimagnetic"}, "notes_on_the_results": {"notes": ["By Löwdin's projections, V's d orbitals hold 3.93 electrons, and dxy + dx²−y² − (dxz + dyz)/2 − dz² is +0.13, with z along the axis of Vzz. These counts move charge from anions to cations, so they compare only between sites with like neighbours, and to about 0.03 electron. A positive imbalance makes Vzz more positive, but uneven p orbitals, which aren't counted, often outweigh it.", "At Ti1, Ti2, Ti3, Mn1 and Mn2, a coarser mesh of k-points may change the gradient by up to a quarter, or by 0.04 × 10²¹ V/m² where it is small."]}, "run_times": {"this_property": ["r²SCAN single point with electric field gradients, 2 runs (10 atoms, spin-polarised): 80 s (2,704 k-points) and 1.8 min (1,200 k-points) on 16 vCPUs.", "r²SCAN single point (10 atoms, 576 k-points, spin-polarised): 89 s on 4 vCPUs (AMD EPYC).", "Together these used 56 vCPU-minutes."]}}